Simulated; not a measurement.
{"formula": "Ca4TiN4", "space_group": "P-1", "property": "point defect", "of": {"defect": "C on N's site", "site": ["N", "2i", 0.1186, 0.1674, 0.5718]}, "method": {"name": "HSE06 supercell at one k-point, with the atoms held where r²SCAN left them after a search in PBEsol, and corrected for its size", "program": "VASP 6.6.1, with our DFT code for the band gap and the permittivities, and pydefect 0.10.1 for the correction", "known_error": "Only two deep acceptors' levels were checked, which were 0.06 and 0.13 eV deeper than measured."}, "notes": ["Each charge's spin was chosen at a k-point that splits degenerate levels, and in PBEsol unless another came close there, so a higher one may be the true one. Only the nearest neighbours are listed, so longer bonds may be left out.", "The remaining notes are on the crystal's structure and ground state.", "The gap in r²SCAN is typically 20 to 30% too narrow, by our tests."], "caution": "Some of these results are doubtful; see the notes after them.", "structure": {"cell": {"a": 5.972, "b": 6.009, "c": 8.957, "alpha": 71.69, "beta": 79.55, "gamma": 67.97}, "sites": [["Ca", "2i", 0.2287, 0.4204, 0.3231], ["Ca", "2i", 0.2358, 0.9543, 0.1063], ["Ca", "2i", 0.2611, 0.7703, 0.5189], ["Ca", "2i", 0.2706, 0.5191, 0.9274], ["Ti", "2i", 0.284, 0.1523, 0.7435], ["N", "2i", 0.0294, 0.2916, 0.8898], ["N", "2i", 0.1186, 0.1674, 0.5718], ["N", "2i", 0.482, 0.3649, 0.696], ["N", "2i", 0.487, 0.824, 0.8639]], "relaxed_in": "r²SCAN", "starting_structure": "a measured one from the Crystallography Open Database"}, "values": {"host_band_gap_eV": 2.48, "stable_charges": [1, 0, -1], "transition_levels": [{"charges": "+1/0", "above_valence_band_eV": 0.67, "below_conduction_band_eV": 1.82}, {"charges": "0/-1", "above_valence_band_eV": 1.34, "below_conduction_band_eV": 1.14}]}, "ground_state": {"method": "r²SCAN", "program": "our DFT code", "energy_above_hull_meV_per_atom": 0, "magnetic_order": "none"}, "notes_on_the_results": {"notes": ["Charges from +1 to −1 were calculated, in a supercell of 54 atoms whose images lie 9.8 Å apart. There, at one mean-value k-point, away from Γ, VASP relaxed twelve defect structures with PBEsol, and then, with r²SCAN, the best at each charge that the defect held. A relaxation stops, often at its first step in the second functional, once it is predicted to gain under 4 meV more in the first or 8 meV in the second, and that gain is counted. One that runs out of steps may have up to 50 meV left. The size correction (after Kumagai and Oba) uses a static permittivity of 14.0 to 18.1 by axis. Of three sites it is on the one that is lowest at a charge of −1, by 0.28 and 0.36 eV in PBEsol. Its other charges were started only there, and on another site its levels may differ. Of the four sites that N has, only three were calculated.", "VASP then ran HSE06 on four of the defect's structures and on the perfect cell, with the atoms held. Those are the states that were stable in r²SCAN or might become so, and the hybrid hasn't tested any other charge. The valence-band top is the perfect cell's highest level, moved by r²SCAN's step from its k-point to the true top, and the gap of 2.5 eV is HSE06's by our DFT code.", "As the Fermi level rises through the gap, the defect's charge goes from +1 to 0, then −1. (+1/0) lies 0.67 eV above the valence-band top and 1.82 eV below the conduction-band bottom. (0/−1) lies 1.34 eV above the valence-band top and 1.14 eV below the conduction-band bottom.", "Counting from the valence-band top, the study from r²SCAN's energies, in the same gap, has (+1/0) at 0.65 eV; (0/−1) at 1.36 eV.", "At a charge of −1, it has 1 Ti at 2.00 Å and 3 Ca at 2.44 to 2.48 Å, where N had 1 Ti at 1.94 Å and 3 Ca at 2.40 Å. At a charge of 0, with one unpaired electron and 58% of the atoms' spin on one C, it has 1 Ti at 2.05 Å and 3 Ca at 2.40 to 2.50 Å, where N had 1 Ti at 1.94 Å and 3 Ca at 2.40 Å. At a charge of +1, with two unpaired electrons and 54% of the atoms' spin on one C, it has 1 Ti at 2.10 Å and 3 Ca at 2.50 to 2.55 Å, where N had 1 Ti at 1.94 Å and 3 Ca at 2.40 Å.", "HSE06 often makes so wide a gap too narrow, by a few tenths of an eV or, in the widest, by over 2 eV, so levels may lie further from one edge or both than is given, and one just inside the true gap may be missed."]}, "run_times": {"this_property": ["Our DFT code, r²SCAN single point (18 atoms, 32 k-points): 10 s on 4 vCPUs (AMD EPYC).", "Our DFT code, HSE06 single point (18 atoms, 32 k-points): 2.0 min on 16 vCPUs (AMD EPYC).", "Our DFT code, r²SCAN single point with band energies (18 atoms, 75 k-points, bands at 4 k-points): 7 s on 16 vCPUs (AMD EPYC).", "Our DFT code, r²SCAN DFPT Γ-point phonons, permittivity and Born charges with their ground state (18 atoms, 60 k-points, further k-points of its own for the field's response): 84 s on 16 vCPUs (AMD EPYC).", "pydefect, finite-size charge corrections, 20 runs: 2 to 3 s each on 4 vCPUs, summing to 46 s.", "Its runs, timed or not, include those on the perfect crystal, and the semilocal search for the defect's structures."]}}